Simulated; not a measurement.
{"formula": "In3Te4", "space_group": "C2/m", "property": "optical response and colour of a metal", "method": {"name": "r²SCAN+rVV10", "program": "dft", "known_error": "In our tests on 21 metals, its reflectance near 633 nm missed the measured one by 4 percentage points in the median, but by 19 to 28 in copper, TiN and AuAl₂, and in an earlier test by 38 in VN."}, "notes": ["The spectrum is that of independent particles, without local fields or spin–orbit coupling. The free electrons' damping isn't calculated, but taken as 0.1 eV. The transitions between bands are smeared by 0.1 eV, and their lifetimes, which would smooth peaks and dips, are left out.", "A reflectance is a flat surface's at normal incidence, and the colour is that of its mirror reflection in daylight. They and ε are means over polarisations. The film is free-standing and has that mean ε, and the sunlight is AM1.5G. The sphere is far smaller than the wavelength, and a value for a range is a mean over photon energy.", "The lowest plasmon is taken as the first energy at which ε₁ rises through zero with an ε₂ under 2, or under 5 if that zero is sharp. The strongest peak of energy loss can lie far higher. Over 8 eV ε₁ often grazes zero, so the plasmon can be many eV wide, and another zero could have counted. Its energy hasn't been tested against measurement."], "caution": "The crystal's structure or ground state is in some doubt; see the notes after the results.", "values": {"unscreened_plasma_energy_of_free_electrons_eV": 2.69, "least_unscreened_plasma_energy_over_polarisations_eV": 1.56, "polarisation_of_plasmon_and_onset": "in the direction in which the crystal conducts best", "lowest_plasmon_eV": 14.39, "interband_onset_eV": null, "reflectance_percent": {"450 nm": 41, "550 nm": 39, "633 nm": 41, "650 nm": 41}, "permittivity_at_633_nm": {"ε1": 7.1, "ε2": 12}, "interband_ε2": {"0.5 eV": 8.2, "0.75 eV": 5.8, "1 eV": 9.2, "1.25 eV": 12, "1.5 eV": 15, "2 eV": 12, "3 eV": 10, "5 eV": 9.5}, "colour_CIELAB": {"L*": 69, "a*": 1, "b*": 0, "C*": 1}, "sunlight_absorbed_by_an_opaque_piece_percent": 58, "daylight_through_a_10_nm_film_percent": 35, "width_of_hyperbolic_range_eV": 0.08, "absorption_of_a_small_sphere_in_water_um2_per_um3": {"400 to 700 nm": 13, "700 to 1350 nm": 4.7}, "mean_interband_ε2_from_800_to_2500_nm": 9.8}, "structure": {"cell": {"a": 15.374, "b": 4.242, "c": 7.369, "beta": 113.42}, "sites": [["In", "2a", 0, 0, 0], ["In", "4i", 0.2661, 0, 0.2929], ["Te", "4i", 0.1181, 0, 0.4556], ["Te", "4i", 0.3635, 0, 0.0139]], "relaxed_in": "r²SCAN+rVV10", "starting_structure": "a calculated one from the Alexandria database"}, "ground_state": {"method": "r²SCAN+rVV10", "program": "dft", "energy_above_hull_meV_per_atom": 63, "magnetic_order": "none"}, "notes_on_the_results": {"notes": ["The free electrons' plasma energy is 2.69 eV (3.2 along b, 2.9 at 6° from a and 1.6 nearly perpendicular to the ab plane). The plasmon is given for light polarised in the direction in which the crystal conducts best. That polarisation's ε₁ first rises through zero at 0.73 eV, but with an ε₂ of 6.3 that is too damped to count as a plasmon. The lowest zero that is sharp, or has little loss, is the plasmon at 14.39 eV.", "Up to 8 eV, the mean ε₂ of the transitions between bands has local peaks of 16 at 1.6 eV and 16 at 3.9 eV. For light polarised in the direction in which the crystal conducts best, the ε₂ of the transitions between bands is already over 1 at 0.3 eV, the lowest energy that is looked at, so no onset is given. A clear window, in which it stays under 1 just above the plasmon, is looked for only where the plasmon lies under 5 eV.", "At 633 nm, depending on the polarisation, the reflectance runs from 38 to 45%, a contrast of 8 points by the unrounded values.", "The absorption of a small sphere of it in water has no strong, clear peak between 0.5 and 5 eV, but rises to 55 μm² per μm³ by 5 eV. The sphere's plasmon needs ε₁ near −3.5 and a small ε₂.", "From 0.55 eV to 0.63 eV the crystal is hyperbolic: ε₁ is negative for one polarisation and positive for another, and in both larger in size than ε₂. The loss matters least at 0.59 eV, where ε is −11 + 7.3i along b and 7.9 + 5.3i perpendicular to the ab plane. Its lower end is set by the positive ε₁, and just beyond it ε is 6.1 + 6.4i perpendicular to the ab plane. Its upper end is set by the negative ε₁, and just beyond it ε is −6.4 + 6.5i along b.", "The remaining notes are on the crystal's structure and ground state.", "Another structure of this formula, one from the Materials Project in space group R-3m, lies 39 meV per atom below the crystal."]}, "run_times": {"this_property": ["r²SCAN+rVV10 single point with independent-particle optics (7 atoms, 288 k-points, 144-point k-mesh for the optics, 113 bands, k·p interpolation between the k-points): 34 s on 16 vCPUs (AMD EPYC)."]}}